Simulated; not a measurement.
{"formula": "SnSb3(PO4)4", "space_group": "Pm", "property": "band gap", "method": {"name": "HSE06, without phonons or spin–orbit coupling, but for the values that name the coupling", "program": "dft", "known_error": "We have no test on such magnets, and in our tests on 44 magnetic insulators of 3d metals HSE06 missed the measured gap by 0.7 eV on average."}, "notes": ["Whether the gap is direct is judged in the zone of the magnetic cell, which is twice as large as the crystal's primitive cell and folds its bands.", "That is with the moments along c, and is only an estimate, since a magnet's band edges may be other states in the two methods.", "The remaining notes are on the crystal's structure and ground state.", "r²SCAN can choose the wrong magnetic order, or give one to a crystal that really has none."], "caution": "The crystal's structure or ground state is in some doubt; see the notes after the results.", "values": {"band_gap_eV": 1.88, "gap_type": "indirect, but nearly direct", "least_direct_gap_eV": 1.9, "band_gap_with_spin_orbit_eV": 1.88, "sizes_of_the_largest_moments_within_atomic_spheres_μB": {"Sn": 0.12}}, "structure": {"cell": {"a": 5.173, "b": 6.716, "c": 9.555, "beta": 90.83}, "sites": [["Sn", "1a", 0.0788, 0, -0.0376], ["Sb", "1a", 0.265, 0, 0.4538], ["Sb", "1b", 0.5799, 0.5, 0.1389], ["Sb", "1b", 0.7775, 0.5, 0.6346], ["P", "1a", 0.6165, 0, 0.1832], ["P", "1a", 0.7379, 0, 0.6801], ["P", "1b", 0.1343, 0.5, 0.9051], ["P", "1b", 0.2339, 0.5, 0.4069], ["O", "1a", 0.4453, 0, 0.6398], ["O", "1a", -0.0923, 0, 0.1516], ["O", "1a", 0.6044, 0, 0.3445], ["O", "1a", 0.7414, 0, 0.841], ["O", "1b", 0.1259, 0.5, 0.7435], ["O", "1b", 0.2364, 0.5, 0.2444], ["O", "1b", 0.9431, 0.5, 0.4456], ["O", "1b", 0.426, 0.5, 0.946], ["O", "2c", 0.3737, 0.317, 0.4651], ["O", "2c", -0.002, 0.3168, 0.9645], ["O", "2c", 0.8766, 0.1827, 0.6212], ["O", "2c", 0.476, 0.182, 0.1204]], "relaxed_in": "r²SCAN", "starting_structure": "a calculated one from the Materials Project"}, "ground_state": {"method": "r²SCAN", "program": "dft", "energy_above_hull_meV_per_atom": 55, "band_gap_eV": 1.2, "band_gap_with_spin_orbit_eV": 1.2, "magnetic_order": "antiferromagnetic"}, "notes_on_the_results": {"notes": ["Spin–orbit coupling doesn't change the gap in r²SCAN on this structure, and so is taken not to change HSE06's.", "The remaining notes are on the crystal's structure and ground state.", "The crystal's relaxation moved far from the starting structure.", "Each spin is spread over several atoms or lies between them. The spin density's absolute value adds up to 0.97 μB per formula unit, and the moments within atomic spheres, without their signs, to 0.36. The state that counts as parallel spins has a net moment of 1.00 μB per formula unit."]}, "run_times": {"this_property": ["HSE06 single point with band energies (48 atoms, 18 k-points, bands at 6 k-points, spin-polarised): 4.8 min on 32 vCPUs (Intel Xeon)."]}}